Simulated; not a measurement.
{"series": "A molecule breaks one of a surface atom's bonds (the etchant: H₂O; the proton's relay: none; the surface: β-Si₃N₄(0001) with 6.0 NH₂ and 6.0 NH per nm²; the site: 1; the bond: to *NH (a back bond); the atom's bonds to the solid: 3)", "what_changes": "the atom's end groups", "about": "These values are gathered from the members' own records, and the series may have further members that aren't given here. A pair of members is compared in the methods that have both. The methods disagree on it if two put it in opposite orders, each by more than any stated margin, and it's otherwise too close to tell if one is within that margin. Signs are counted likewise. A percentage is null where the mean size is within the margin. Agreement between methods doesn't show that they're right.", "quantities": [{"quantity": "the barrier from the lowest earlier minimum on the surface to the saddle, in eV", "methods_and_checks": ["Plane-wave PAW DFT on slabs in the DFT code, with no zero-point terms. A learned potential proposed the structures, r²SCAN+rVV10 converged them, and any other method is a single point on those. Where 17 saddles from the same search were set against experiments, mostly for small molecules on silicon and metals, r²SCAN+rVV10's energy from the gas was off by 0.38 eV on average (70% of their mean size), and too low in 16. Against seven measured activation energies of eliminations from silanes, halodisilanes and germanes in the gas, r²SCAN+rVV10 with zero-point terms was off by 0.18 eV on average (8%), and missed our mark on the changes between like reactions (0.28 eV off, or about 100% of their mean size). On those molecules ωB97M-V (7%) and CCSD(T) (5%) met our marks. The highest step of one atom's removal didn't predict the measured activation energies of eight whole etches of Si and SiO₂, and missed our mark. Three of those, all by halogens or their atoms, had a stage for which no path to a stable product was found, and the other five were off by 0.8 eV on average (about 80%). RPBE has no dispersion term, so can put a state that dispersion binds, as it does a large adsorbed molecule, far too high. The methods' agreement is therefore also counted without it. A value “on a cluster” is a hybrid's on the slab, corrected to the named method on a cluster that is cut from it, and so isn't independent of that hybrid's."], "members": [{"member": "(CF₃)", "note": "Its own record lists a doubt. The bond may stay as a dative one, so this is an addition across it.", "r²SCAN+rVV10": 1.93, "CCSD(T) on a cluster": 2.13, "HSE06-D3(BJ)": 1.99, "rev-vdW-DF2": 1.9, "RPBE": 2.24, "ωB97M-V": 2.08}, {"member": "(NH₂)", "note": "Its own record lists a doubt. The bond may stay as a dative one, so this is an addition across it.", "r²SCAN+rVV10": 2.02, "CCSD(T) on a cluster": 2.19, "HSE06-D3(BJ)": 2.07, "rev-vdW-DF2": 1.96, "RPBE": 2.29, "ωB97M-V": 2.13}, {"member": "F", "note": "Its own record lists a doubt. The bond may stay as a dative one, so this is an addition across it.", "r²SCAN+rVV10": 1.75, "CCSD(T) on a cluster": 1.96, "HSE06-D3(BJ)": 1.81, "rev-vdW-DF2": 1.69, "RPBE": 2.02, "ωB97M-V": 1.89}], "agreement": {"margin": 0.03, "all methods but CCSD(T) on a cluster and RPBE": {"on_each_member's_sign": {"agree": 3, "disagree": 0}, "on_each_pair's_order": {"agree": 3, "disagree": 0}}, "all methods": {"on_each_member's_sign": {"agree": 3, "disagree": 0}, "on_each_pair's_order": {"agree": 3, "disagree": 0}}, "HSE06-D3(BJ) against r²SCAN+rVV10": {"on_each_member's_sign": {"agree": 3, "disagree": 0}, "on_each_pair's_order": {"agree": 3, "disagree": 0}, "mean_difference": 0.0567, "mean_absolute_difference_as_percent_of_the_mean_size": 3.0, "mean_absolute_difference_in_changes_between_members_as_percent_of_their_mean_size": 3.7}, "rev-vdW-DF2 against r²SCAN+rVV10": {"on_each_member's_sign": {"agree": 3, "disagree": 0}, "on_each_pair's_order": {"agree": 3, "disagree": 0}, "mean_difference": -0.05, "mean_absolute_difference_as_percent_of_the_mean_size": 2.6, "mean_absolute_difference_in_changes_between_members_as_percent_of_their_mean_size": 11.1}, "ωB97M-V against r²SCAN+rVV10": {"on_each_member's_sign": {"agree": 3, "disagree": 0}, "on_each_pair's_order": {"agree": 3, "disagree": 0}, "mean_difference": 0.133, "mean_absolute_difference_as_percent_of_the_mean_size": 7.0, "mean_absolute_difference_in_changes_between_members_as_percent_of_their_mean_size": 14.8}, "CCSD(T) on a cluster against r²SCAN+rVV10": {"on_each_member's_sign": {"agree": 3, "disagree": 0}, "on_each_pair's_order": {"agree": 3, "disagree": 0}, "mean_difference": 0.193, "mean_absolute_difference_as_percent_of_the_mean_size": 10.2, "mean_absolute_difference_in_changes_between_members_as_percent_of_their_mean_size": 14.8}, "RPBE against r²SCAN+rVV10": {"on_each_member's_sign": {"agree": 3, "disagree": 0}, "on_each_pair's_order": {"agree": 3, "disagree": 0}, "mean_difference": 0.283, "mean_absolute_difference_as_percent_of_the_mean_size": 14.9, "mean_absolute_difference_in_changes_between_members_as_percent_of_their_mean_size": 14.8}}}, {"quantity": "the largest rise on the whole way from the reactants to the products, any desorption included, in eV", "methods_and_checks": ["Plane-wave PAW DFT on slabs in the DFT code, with no zero-point terms. A learned potential proposed the structures, r²SCAN+rVV10 converged them, and any other method is a single point on those. Where 17 saddles from the same search were set against experiments, mostly for small molecules on silicon and metals, r²SCAN+rVV10's energy from the gas was off by 0.38 eV on average (70% of their mean size), and too low in 16. Against seven measured activation energies of eliminations from silanes, halodisilanes and germanes in the gas, r²SCAN+rVV10 with zero-point terms was off by 0.18 eV on average (8%), and missed our mark on the changes between like reactions (0.28 eV off, or about 100% of their mean size). On those molecules ωB97M-V (7%) and CCSD(T) (5%) met our marks. The highest step of one atom's removal didn't predict the measured activation energies of eight whole etches of Si and SiO₂, and missed our mark. Three of those, all by halogens or their atoms, had a stage for which no path to a stable product was found, and the other five were off by 0.8 eV on average (about 80%). RPBE has no dispersion term, so can put a state that dispersion binds, as it does a large adsorbed molecule, far too high. The methods' agreement is therefore also counted without it. A value “on a cluster” is a hybrid's on the slab, corrected to the named method on a cluster that is cut from it, and so isn't independent of that hybrid's."], "members": [{"member": "(CF₃)", "note": "Its own record lists a doubt. The bond may stay as a dative one, so this is an addition across it.", "r²SCAN+rVV10": 1.93, "CCSD(T) on a cluster": 2.13, "HSE06-D3(BJ)": 1.99, "rev-vdW-DF2": 1.9, "RPBE": 2.24, "ωB97M-V": 2.08}, {"member": "(NH₂)", "note": "Its own record lists a doubt. The bond may stay as a dative one, so this is an addition across it.", "r²SCAN+rVV10": 2.02, "CCSD(T) on a cluster": 2.19, "HSE06-D3(BJ)": 2.07, "rev-vdW-DF2": 1.96, "RPBE": 2.29, "ωB97M-V": 2.13}, {"member": "F", "note": "Its own record lists a doubt. The bond may stay as a dative one, so this is an addition across it.", "r²SCAN+rVV10": 1.75, "CCSD(T) on a cluster": 1.96, "HSE06-D3(BJ)": 1.81, "rev-vdW-DF2": 1.69, "RPBE": 2.02, "ωB97M-V": 1.89}], "agreement": {"margin": 0.03, "all methods but CCSD(T) on a cluster and RPBE": {"on_each_member's_sign": {"agree": 3, "disagree": 0}, "on_each_pair's_order": {"agree": 3, "disagree": 0}}, "all methods": {"on_each_member's_sign": {"agree": 3, "disagree": 0}, "on_each_pair's_order": {"agree": 3, "disagree": 0}}, "HSE06-D3(BJ) against r²SCAN+rVV10": {"on_each_member's_sign": {"agree": 3, "disagree": 0}, "on_each_pair's_order": {"agree": 3, "disagree": 0}, "mean_difference": 0.0567, "mean_absolute_difference_as_percent_of_the_mean_size": 3.0, "mean_absolute_difference_in_changes_between_members_as_percent_of_their_mean_size": 3.7}, "rev-vdW-DF2 against r²SCAN+rVV10": {"on_each_member's_sign": {"agree": 3, "disagree": 0}, "on_each_pair's_order": {"agree": 3, "disagree": 0}, "mean_difference": -0.05, "mean_absolute_difference_as_percent_of_the_mean_size": 2.6, "mean_absolute_difference_in_changes_between_members_as_percent_of_their_mean_size": 11.1}, "ωB97M-V against r²SCAN+rVV10": {"on_each_member's_sign": {"agree": 3, "disagree": 0}, "on_each_pair's_order": {"agree": 3, "disagree": 0}, "mean_difference": 0.133, "mean_absolute_difference_as_percent_of_the_mean_size": 7.0, "mean_absolute_difference_in_changes_between_members_as_percent_of_their_mean_size": 14.8}, "CCSD(T) on a cluster against r²SCAN+rVV10": {"on_each_member's_sign": {"agree": 3, "disagree": 0}, "on_each_pair's_order": {"agree": 3, "disagree": 0}, "mean_difference": 0.193, "mean_absolute_difference_as_percent_of_the_mean_size": 10.2, "mean_absolute_difference_in_changes_between_members_as_percent_of_their_mean_size": 14.8}, "RPBE against r²SCAN+rVV10": {"on_each_member's_sign": {"agree": 3, "disagree": 0}, "on_each_pair's_order": {"agree": 3, "disagree": 0}, "mean_difference": 0.283, "mean_absolute_difference_as_percent_of_the_mean_size": 14.9, "mean_absolute_difference_in_changes_between_members_as_percent_of_their_mean_size": 14.8}}}, {"quantity": "the saddle's energy from the gas, in eV", "methods_and_checks": ["Plane-wave PAW DFT on slabs in the DFT code, with no zero-point terms. A learned potential proposed the structures, r²SCAN+rVV10 converged them, and any other method is a single point on those. Where 17 saddles from the same search were set against experiments, mostly for small molecules on silicon and metals, r²SCAN+rVV10's energy from the gas was off by 0.38 eV on average (70% of their mean size), and too low in 16. Against seven measured activation energies of eliminations from silanes, halodisilanes and germanes in the gas, r²SCAN+rVV10 with zero-point terms was off by 0.18 eV on average (8%), and missed our mark on the changes between like reactions (0.28 eV off, or about 100% of their mean size). On those molecules ωB97M-V (7%) and CCSD(T) (5%) met our marks. The highest step of one atom's removal didn't predict the measured activation energies of eight whole etches of Si and SiO₂, and missed our mark. Three of those, all by halogens or their atoms, had a stage for which no path to a stable product was found, and the other five were off by 0.8 eV on average (about 80%). RPBE has no dispersion term, so can put a state that dispersion binds, as it does a large adsorbed molecule, far too high. The methods' agreement is therefore also counted without it. A value “on a cluster” is a hybrid's on the slab, corrected to the named method on a cluster that is cut from it, and so isn't independent of that hybrid's."], "members": [{"member": "(CF₃)", "note": "Its own record lists a doubt. The bond may stay as a dative one, so this is an addition across it.", "r²SCAN+rVV10": 1.41, "CCSD(T) on a cluster": 1.69, "HSE06-D3(BJ)": 1.54, "rev-vdW-DF2": 1.47, "RPBE": 2.21, "ωB97M-V": 1.63}, {"member": "(NH₂)", "note": "Its own record lists a doubt. The bond may stay as a dative one, so this is an addition across it.", "r²SCAN+rVV10": 1.45, "CCSD(T) on a cluster": 1.69, "HSE06-D3(BJ)": 1.57, "rev-vdW-DF2": 1.49, "RPBE": 2.2, "ωB97M-V": 1.63}, {"member": "F", "note": "Its own record lists a doubt. The bond may stay as a dative one, so this is an addition across it.", "r²SCAN+rVV10": 1.21, "CCSD(T) on a cluster": 1.49, "HSE06-D3(BJ)": 1.32, "rev-vdW-DF2": 1.24, "RPBE": 1.96, "ωB97M-V": 1.41}], "agreement": {"margin": 0.03, "all methods but CCSD(T) on a cluster and RPBE": {"on_each_member's_sign": {"agree": 3, "disagree": 0}, "on_each_pair's_order": {"agree": 2, "disagree": 0, "too_close_to_tell": 1}}, "all methods": {"on_each_member's_sign": {"agree": 3, "disagree": 0}, "on_each_pair's_order": {"agree": 2, "disagree": 0, "too_close_to_tell": 1}}, "HSE06-D3(BJ) against r²SCAN+rVV10": {"on_each_member's_sign": {"agree": 3, "disagree": 0}, "on_each_pair's_order": {"agree": 2, "disagree": 0, "too_close_to_tell": 1}, "mean_difference": 0.12, "mean_absolute_difference_as_percent_of_the_mean_size": 8.8, "mean_absolute_difference_in_changes_between_members_as_percent_of_their_mean_size": 8.3}, "rev-vdW-DF2 against r²SCAN+rVV10": {"on_each_member's_sign": {"agree": 3, "disagree": 0}, "on_each_pair's_order": {"agree": 2, "disagree": 0, "too_close_to_tell": 1}, "mean_difference": 0.0433, "mean_absolute_difference_as_percent_of_the_mean_size": 3.2, "mean_absolute_difference_in_changes_between_members_as_percent_of_their_mean_size": 12.5}, "ωB97M-V against r²SCAN+rVV10": {"on_each_member's_sign": {"agree": 3, "disagree": 0}, "on_each_pair's_order": {"agree": 2, "disagree": 0, "too_close_to_tell": 1}, "mean_difference": 0.2, "mean_absolute_difference_as_percent_of_the_mean_size": 14.7, "mean_absolute_difference_in_changes_between_members_as_percent_of_their_mean_size": 16.7}, "CCSD(T) on a cluster against r²SCAN+rVV10": {"on_each_member's_sign": {"agree": 3, "disagree": 0}, "on_each_pair's_order": {"agree": 2, "disagree": 0, "too_close_to_tell": 1}, "mean_difference": 0.267, "mean_absolute_difference_as_percent_of_the_mean_size": 19.7, "mean_absolute_difference_in_changes_between_members_as_percent_of_their_mean_size": 16.7}, "RPBE against r²SCAN+rVV10": {"on_each_member's_sign": {"agree": 3, "disagree": 0}, "on_each_pair's_order": {"agree": 2, "disagree": 0, "too_close_to_tell": 1}, "mean_difference": 0.767, "mean_absolute_difference_as_percent_of_the_mean_size": 56.5, "mean_absolute_difference_in_changes_between_members_as_percent_of_their_mean_size": 20.8}}}, {"quantity": "the adsorption energy, in eV", "methods_and_checks": ["Plane-wave PAW DFT on slabs in the DFT code, with no zero-point terms. A learned potential proposed the structures, r²SCAN+rVV10 converged them, and any other method is a single point on those. Where 17 saddles from the same search were set against experiments, mostly for small molecules on silicon and metals, r²SCAN+rVV10's energy from the gas was off by 0.38 eV on average (70% of their mean size), and too low in 16. Against seven measured activation energies of eliminations from silanes, halodisilanes and germanes in the gas, r²SCAN+rVV10 with zero-point terms was off by 0.18 eV on average (8%), and missed our mark on the changes between like reactions (0.28 eV off, or about 100% of their mean size). On those molecules ωB97M-V (7%) and CCSD(T) (5%) met our marks. The highest step of one atom's removal didn't predict the measured activation energies of eight whole etches of Si and SiO₂, and missed our mark. Three of those, all by halogens or their atoms, had a stage for which no path to a stable product was found, and the other five were off by 0.8 eV on average (about 80%). RPBE has no dispersion term, so can put a state that dispersion binds, as it does a large adsorbed molecule, far too high. The methods' agreement is therefore also counted without it. A value “on a cluster” is a hybrid's on the slab, corrected to the named method on a cluster that is cut from it, and so isn't independent of that hybrid's."], "members": [{"member": "(CF₃)", "note": "Its own record lists a doubt. The bond may stay as a dative one, so this is an addition across it.", "r²SCAN+rVV10": -0.52, "CCSD(T) on a cluster": -0.45, "HSE06-D3(BJ)": -0.46, "rev-vdW-DF2": -0.43, "RPBE": -0.02, "ωB97M-V": -0.45}, {"member": "(NH₂)", "note": "Its own record lists a doubt. The bond may stay as a dative one, so this is an addition across it.", "r²SCAN+rVV10": -0.57, "CCSD(T) on a cluster": -0.5, "HSE06-D3(BJ)": -0.5, "rev-vdW-DF2": -0.47, "RPBE": -0.09, "ωB97M-V": -0.5}, {"member": "F", "note": "Its own record lists a doubt. The bond may stay as a dative one, so this is an addition across it.", "r²SCAN+rVV10": -0.54, "CCSD(T) on a cluster": -0.47, "HSE06-D3(BJ)": -0.48, "rev-vdW-DF2": -0.45, "RPBE": -0.06, "ωB97M-V": -0.48}], "agreement": {"margin": 0.03, "all methods but CCSD(T) on a cluster and RPBE": {"on_each_member's_sign": {"agree": 3, "disagree": 0}, "on_each_pair's_order": {"agree": 1, "disagree": 0, "too_close_to_tell": 2}}, "all methods": {"on_each_member's_sign": {"agree": 2, "disagree": 0, "too_close_to_tell": 1}, "on_each_pair's_order": {"agree": 1, "disagree": 0, "too_close_to_tell": 2}}, "HSE06-D3(BJ) against r²SCAN+rVV10": {"on_each_member's_sign": {"agree": 3, "disagree": 0}, "on_each_pair's_order": {"agree": 1, "disagree": 0, "too_close_to_tell": 2}, "mean_difference": 0.0633, "mean_absolute_difference_as_percent_of_the_mean_size": 11.7, "mean_absolute_difference_in_changes_between_members_as_percent_of_their_mean_size": 20.0}, "rev-vdW-DF2 against r²SCAN+rVV10": {"on_each_member's_sign": {"agree": 3, "disagree": 0}, "on_each_pair's_order": {"agree": 1, "disagree": 0, "too_close_to_tell": 2}, "mean_difference": 0.0933, "mean_absolute_difference_as_percent_of_the_mean_size": 17.2, "mean_absolute_difference_in_changes_between_members_as_percent_of_their_mean_size": 20.0}, "ωB97M-V against r²SCAN+rVV10": {"on_each_member's_sign": {"agree": 3, "disagree": 0}, "on_each_pair's_order": {"agree": 1, "disagree": 0, "too_close_to_tell": 2}, "mean_difference": 0.0667, "mean_absolute_difference_as_percent_of_the_mean_size": 12.3, "mean_absolute_difference_in_changes_between_members_as_percent_of_their_mean_size": 20.0}, "CCSD(T) on a cluster against r²SCAN+rVV10": {"on_each_member's_sign": {"agree": 3, "disagree": 0}, "on_each_pair's_order": {"agree": 1, "disagree": 0, "too_close_to_tell": 2}, "mean_difference": 0.07, "mean_absolute_difference_as_percent_of_the_mean_size": 12.9, "mean_absolute_difference_in_changes_between_members_as_percent_of_their_mean_size": 0.0}, "RPBE against r²SCAN+rVV10": {"on_each_member's_sign": {"agree": 2, "disagree": 0, "too_close_to_tell": 1}, "on_each_pair's_order": {"agree": 1, "disagree": 0, "too_close_to_tell": 2}, "mean_difference": 0.487, "mean_absolute_difference_as_percent_of_the_mean_size": 89.6, "mean_absolute_difference_in_changes_between_members_as_percent_of_their_mean_size": 40.0}}}, {"quantity": "the reaction energy, in eV", "methods_and_checks": ["Plane-wave PAW DFT on slabs in the DFT code, with no zero-point terms. A learned potential proposed the structures, r²SCAN+rVV10 converged them, and any other method is a single point on those. Where 17 saddles from the same search were set against experiments, mostly for small molecules on silicon and metals, r²SCAN+rVV10's energy from the gas was off by 0.38 eV on average (70% of their mean size), and too low in 16. Against seven measured activation energies of eliminations from silanes, halodisilanes and germanes in the gas, r²SCAN+rVV10 with zero-point terms was off by 0.18 eV on average (8%), and missed our mark on the changes between like reactions (0.28 eV off, or about 100% of their mean size). On those molecules ωB97M-V (7%) and CCSD(T) (5%) met our marks. The highest step of one atom's removal didn't predict the measured activation energies of eight whole etches of Si and SiO₂, and missed our mark. Three of those, all by halogens or their atoms, had a stage for which no path to a stable product was found, and the other five were off by 0.8 eV on average (about 80%). RPBE has no dispersion term, so can put a state that dispersion binds, as it does a large adsorbed molecule, far too high. The methods' agreement is therefore also counted without it. A value “on a cluster” is a hybrid's on the slab, corrected to the named method on a cluster that is cut from it, and so isn't independent of that hybrid's."], "members": [{"member": "(CF₃)", "note": "Its own record lists a doubt. The bond may stay as a dative one, so this is an addition across it. It's to the lowest product found. The path's own is +0.78 eV in r²SCAN+rVV10. ", "r²SCAN+rVV10": 0.67, "CCSD(T) on a cluster": 0.84, "HSE06-D3(BJ)": 0.78, "rev-vdW-DF2": 0.75, "RPBE": 1.31, "ωB97M-V": 0.82}, {"member": "(NH₂)", "note": "Its own record lists a doubt. The bond may stay as a dative one, so this is an addition across it.", "r²SCAN+rVV10": 0.9, "CCSD(T) on a cluster": 1.07, "HSE06-D3(BJ)": 1.0, "rev-vdW-DF2": 0.96, "RPBE": 1.69, "ωB97M-V": 1.05}, {"member": "F", "note": "Its own record lists a doubt. The bond may stay as a dative one, so this is an addition across it.", "r²SCAN+rVV10": 0.54, "CCSD(T) on a cluster": 0.68, "HSE06-D3(BJ)": 0.65, "rev-vdW-DF2": 0.61, "RPBE": 1.23, "ωB97M-V": 0.64}], "agreement": {"margin": 0.03, "all methods but CCSD(T) on a cluster and RPBE": {"on_each_member's_sign": {"agree": 3, "disagree": 0}, "on_each_pair's_order": {"agree": 3, "disagree": 0}}, "all methods": {"on_each_member's_sign": {"agree": 3, "disagree": 0}, "on_each_pair's_order": {"agree": 3, "disagree": 0}}, "HSE06-D3(BJ) against r²SCAN+rVV10": {"on_each_member's_sign": {"agree": 3, "disagree": 0}, "on_each_pair's_order": {"agree": 3, "disagree": 0}, "mean_difference": 0.107, "mean_absolute_difference_as_percent_of_the_mean_size": 15.2, "mean_absolute_difference_in_changes_between_members_as_percent_of_their_mean_size": 2.8}, "rev-vdW-DF2 against r²SCAN+rVV10": {"on_each_member's_sign": {"agree": 3, "disagree": 0}, "on_each_pair's_order": {"agree": 3, "disagree": 0}, "mean_difference": 0.07, "mean_absolute_difference_as_percent_of_the_mean_size": 10.0, "mean_absolute_difference_in_changes_between_members_as_percent_of_their_mean_size": 5.6}, "ωB97M-V against r²SCAN+rVV10": {"on_each_member's_sign": {"agree": 3, "disagree": 0}, "on_each_pair's_order": {"agree": 3, "disagree": 0}, "mean_difference": 0.133, "mean_absolute_difference_as_percent_of_the_mean_size": 19.0, "mean_absolute_difference_in_changes_between_members_as_percent_of_their_mean_size": 13.9}, "CCSD(T) on a cluster against r²SCAN+rVV10": {"on_each_member's_sign": {"agree": 3, "disagree": 0}, "on_each_pair's_order": {"agree": 3, "disagree": 0}, "mean_difference": 0.16, "mean_absolute_difference_as_percent_of_the_mean_size": 22.7, "mean_absolute_difference_in_changes_between_members_as_percent_of_their_mean_size": 8.3}, "RPBE against r²SCAN+rVV10": {"on_each_member's_sign": {"agree": 3, "disagree": 0}, "on_each_pair's_order": {"agree": 3, "disagree": 0}, "mean_difference": 0.707, "mean_absolute_difference_as_percent_of_the_mean_size": 100.5, "mean_absolute_difference_in_changes_between_members_as_percent_of_their_mean_size": 41.7}}}]}